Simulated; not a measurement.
{"formula": "Ba3Mg3Ag2", "space_group": "Pnma", "property": "relaxed structure and formation energy", "method": {"name": "r²SCAN", "program": "dft", "known_error": "On alloys and other crystals with few anions or none in our tests, it missed measured formation enthalpies by 0.05 eV per atom and volumes by 1.5% on average. Its competing phases and elements may have used any of our builds. Put on one zero, their energies agreed within 0.13 meV per atom in nine of ten, but about one magnetic run in fifty ended in another state."}, "notes": ["A learned potential took the relaxation's first steps, and DFT finished it. No distortion of lower symmetry was looked for, except any that an order of spins or orbitals brings, so the crystal may be unstable against one.", "The hull is built from a list of measured and predicted phases of these elements, in the same method. Most of those were relaxed by a learned potential and then loosely by DFT, which in a few left the potential's cell as it was.", "In our tests the cohesive energies of 22 transition metals missed by 0.4 eV per atom on average, and a compound carries its elements' errors in proportion.", "The states at the Fermi level are averaged over about 0.1 eV.", "A label such as Ba1 counts that element's sites, in the structure's order.", "The formation energy is relative to bcc Ba, hcp Mg and fcc Ag.", "Our list of phases has no other structure of this formula, so none was compared."], "caution": "Some of these results are doubtful; see the notes after them.", "structure": {"cell": {"a": 9.354, "b": 17.85, "c": 6.536}, "sites": [["Ba", "4c", 0.1792, 0.25, 0.1081], ["Ba", "8d", 0.0369, 0.1079, 0.6049], ["Mg", "4c", 0.3349, 0.25, 0.5874], ["Mg", "8d", 0.1693, 0.033, 0.0974], ["Ag", "8d", 0.1163, 0.6041, 0.8826]], "relaxed_in": "r²SCAN", "before_relaxation": {"source": "a calculated one from the Alexandria database", "space_group": "Pnma", "cell": {"a": 9.317, "b": 17.854, "c": 6.616}, "sites": [["Ba", "4c", 0.1795, 0.25, 0.1143], ["Ba", "8d", 0.0388, 0.1082, 0.6111], ["Mg", "4c", 0.3329, 0.25, 0.5978], ["Mg", "8d", 0.1725, 0.0336, 0.1026], ["Ag", "8d", 0.1139, 0.6043, 0.8828]]}}, "values": {"formation_energy_eV_per_atom": -0.131, "energy_above_hull_meV_per_atom": 53, "cohesive_energy_eV_per_atom": 2.25, "band_gap_eV": 0.0, "states_at_fermi_level_per_eV_per_atom": 0.62, "unenhanced_sommerfeld_coefficient_mJ_per_K2_per_mol_of_atoms": 1.45, "density_g_per_cm3": 4.26, "volume_Å3_per_atom": 34.1, "magnetic_order": "ferromagnetic", "kind_of_order_is_decided_in_this_method": true, "net_moment_μB_per_formula_unit": 0.81, "dimensions_of_bonding": 3, "is_polar": false, "nearest_neighbours_Å": {"Mg–Ag": 2.87, "Ba–Mg": 3.45, "Ba–Ag": 3.49}, "neighbours": {"Ba1": "5 Mg at 3.45 to 3.87 Å, 4 Ag (2 at 3.70 and 2 at 3.80 Å) and 6 Ba (2 at 4.33, 2 at 4.36 and 2 at 4.42 Å)", "Ba2": "3 Ag (1 at 3.49, 1 at 3.56 and 1 at 3.64 Å), 7 Mg at 3.70 to 3.92 Å and 4 Ba at 4.15 to 4.42 Å [1 more Ag at 4.26 Å]", "Mg1": "2 Ag at 2.96 Å (123° apart) and 7 Ba at 3.45 to 3.77 Å", "Mg2": "3 Ag (1 at 2.87, 1 at 2.96 and 1 at 3.02 Å), 3 Mg (1 at 3.61 and 2 at 3.79 Å) and 6 Ba at 3.70 to 3.92 Å", "Ag": "4 Mg (1 at 2.87, 2 at 2.96 and 1 at 3.02 Å) and 5 Ba at 3.49 to 3.80 Å"}, "lowest_mixture_of_other_formulas": [{"formula": "BaAg", "space_group": "Pnma", "share_of_atoms": 0.375, "formation_energy_eV_per_atom": -0.267, "structure_is_from": "the Materials Project"}, {"formula": "BaMg2", "space_group": "P6_3/mmc", "share_of_atoms": 0.375, "formation_energy_eV_per_atom": -0.097, "structure_is_from": "the Materials Project"}, {"formula": "BaMg2Ag", "space_group": "Cmcm", "share_of_atoms": 0.25, "formation_energy_eV_per_atom": -0.19, "structure_is_from": "Alexandria"}], "energy_above_that_mixture_meV_per_atom": 53}, "notes_on_the_results": {"notes": ["DFT often gives a metal weak moments that the real one lacks, so this one's may not be real."]}, "run_times": {"relaxation_and_ground_state": ["The learned potential PET-MAD, first guess at the structure, which DFT may not use (32 atoms): 10 s on 4 vCPUs (Intel Xeon).", "r²SCAN single point (32 atoms, 8 k-points, spin-polarised): 55 s on 4 vCPUs (AMD EPYC).", "r²SCAN single point, 13 runs: from 14 s (32 atoms, 36 k-points, light settings) to 2.7 min (64 atoms, 16 k-points, spin-polarised, light settings) on 16 vCPUs, summing to 14 min.", "r²SCAN relaxation, 2 runs (32 atoms, 40 k-points, 5 steps): 43 s and 2.5 min (spin-polarised) on 16 vCPUs.", "r²SCAN single point with band energies (32 atoms, 80 k-points, bands at 68 k-points, spin-polarised): 2.2 min on 16 vCPUs (AMD EPYC).", "Together these used 5.3 vCPU-hours."]}}